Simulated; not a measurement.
{"formula": "Ho3TaO7", "space_group": "C222_1", "property": "dielectric response", "method": {"name": "r²SCAN perturbation theory, at 0 K", "program": "our DFT code", "known_error": "In our tests against measurements, in r²SCAN, electronic permittivities under 5, in transition metals' compounds, were typically 10% off (4 crystals), and static ones from 20 to 40 were 16% off (20, mostly measured at room temperature); in oxides with 4f in the core, three electronic ones were within 7% and four static ones under 30 were 1 to 22% off."}, "notes": ["The indices and the reflectance, at normal incidence, hold well below the gap and above the vibrations, and the polarisability is by Clausius and Mossotti's relation. A single permittivity is a mean over directions, and the single index and the reflectance follow from the mean electronic permittivity. The principal indices are listed lowest first, and the birefringence is their spread.", "Tensors have x along a and y in the plane of a and b, and a Born tensor is that of the atom at its site's listed position, with a row for each direction of the field. An element's sites are numbered in the structure's order.", "The listed frequencies are harmonic, at Γ and transverse, with each degenerate set given once. Stability away from Γ wasn't calculated.", "The static permittivity is for a cell that keeps its shape, so it leaves out any part from a piezoelectric strain.", "The values leave out spin–orbit coupling.", "The remaining notes are on the crystal's structure and ground state.", "Ho is calculated as trivalent, with its 4f electrons held in the core, so their moment and levels are left out. Its PAW file is pslibrary's, regenerated with an added f projector that was set by agreement with VASP.", "The gap in r²SCAN is usually too narrow, but the 4f levels that are left out, above all Pr's and Tb's, can really lie inside a wide gap, and make the real one narrower still.", "The ground state's values with spin–orbit coupling are our DFT code's without it, plus the changes that VASP finds in r²SCAN, since our DFT code can't add it with our PAW files that hold 4f electrons in the core."], "values": {"static_permittivity": 21.8, "electronic_permittivity": 4.21, "ionic_permittivity": 17.6, "refractive_index": 2.05, "principal_refractive_indices": [2.023, 2.065, 2.068], "birefringence": 0.045, "reflectance_below_the_gap": 0.119, "electronic_polarisability_Å3_per_formula_unit": 17.8, "static_permittivity_tensor": [[21.7, 0, 0], [0, 21.6, 0], [0, 0, 22.0]], "electronic_permittivity_tensor": [[4.26, 0, 0], [0, 4.27, 0], [0, 0, 4.09]], "born_charges_e": [{"site": "Ho1", "mean": 3.77, "tensor": [[3.72, 0, 0], [0, 3.53, -0.04], [0, -0.01, 4.06]]}, {"site": "Ho2", "mean": 3.98, "tensor": [[3.86, -0.09, -0.23], [0.13, 4.32, 0.01], [-0.1, -0.07, 3.76]]}, {"site": "Ta", "mean": 6.64, "tensor": [[6.9, 0, 0], [0, 6.56, 0.44], [0, 1.11, 6.44]]}, {"site": "O1", "mean": -2.57, "tensor": [[-2.82, 0, 0.14], [0, -2.44, 0], [0.19, 0, -2.47]]}, {"site": "O2", "mean": -2.75, "tensor": [[-1.64, 0, 0.03], [0, -2.1, 0], [0.04, 0, -4.53]]}, {"site": "O3", "mean": -2.61, "tensor": [[-2.83, 0, 0.21], [0, -2.74, 0], [0.16, 0, -2.26]]}, {"site": "O4", "mean": -2.59, "tensor": [[-2.6, 1.35, -0.28], [1.28, -2.95, 0.29], [-0.34, 0.38, -2.21]]}, {"site": "O5", "mean": -2.63, "tensor": [[-2.93, 0.82, 0.09], [0.79, -2.78, -0.13], [0.28, -0.32, -2.18]]}], "infrared_active_frequencies_cm-1": [70, 83, 87, 92, 103, 119, 122, 124, 129, 138, 157, 160, 167, 173, 176, 198, 202, 226, 239, 252, 259, 288, 291, 292, 306, 307, 317, 345, 364, 365, 384, 388, 400, 403, 411, 437, 475, 478, 490, 495, 518, 527, 585, 624, 672, 681, 693, 723, 898], "permittivity_that_each_adds": [0.09, 0.03, 0.0, 0.38, 0.06, 1.0, 0.12, 0.82, 0.08, 0.12, 0.09, 0.53, 1.14, 0.56, 0.04, 0.48, 0.5, 0.09, 2.29, 1.74, 0.24, 0.53, 0.07, 2.37, 0.25, 0.0, 1.21, 1.01, 0.09, 0.04, 0.12, 0.46, 0.02, 0.01, 0.04, 0.08, 0.08, 0.03, 0.04, 0.1, 0.04, 0.13, 0.09, 0.07, 0.1, 0.11, 0.03, 0.0, 0.0], "other_optical_frequencies_cm-1": [82, 94, 134, 150, 179, 276, 313, 317, 332, 430, 457, 545, 570, 801], "highest_polar_longitudinal_frequency_cm-1": 899}, "structure": {"cell": {"a": 7.48, "b": 10.425, "c": 7.38}, "sites": [["Ho", "4a", 0.0354, 0, 0], ["Ho", "8c", 0.2322, 0.2679, 0.759], ["Ta", "4a", 0.5019, 0, 0], ["O", "4b", 0, 0.1292, 0.25], ["O", "4b", 0, 0.5699, 0.25], ["O", "4b", 0, 0.8607, 0.25], ["O", "8c", 0.1797, 0.371, 0.0448], ["O", "8c", 0.2063, 0.377, 0.4757]], "relaxed_in": "r²SCAN", "starting_structure": "a calculated one from the Materials Project"}, "ground_state": {"method": "r²SCAN", "program": "our DFT code", "energy_above_hull_meV_per_atom": 0, "magnetic_order_without_4f_moments": "none"}, "notes_on_the_results": {"notes": ["Of the 17.6 that the ions add to the mean permittivity, 2.37 comes from the vibration at 292 cm⁻¹ (kinetic energy 87% O), 2.29 from that at 239 cm⁻¹ (90% O) and 1.74 from that at 252 cm⁻¹ (93% O). The lowest vibration that adds 0.1 or more is at 92 cm⁻¹ (52% Ta, 31% Ho and 17% O), and adds 0.38. The polar vibrations' mean frequency, weighted by what each adds and taken over inverse squares, is 197 cm⁻¹.", "The lowest optical vibration's kinetic energy is 79% Ho and 14% O, and the highest one's 100% O."]}, "run_times": {"this_property": ["Our DFT code, r²SCAN DFPT Γ-point phonons, permittivity and Born charges with their ground state (22 atoms, 36 k-points, 144-point k-mesh for the field's response in a reduced basis): 8.2 min on 16 vCPUs (AMD EPYC)."]}}